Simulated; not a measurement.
{"formula": "GaAlAs2", "space_group": "P-4m2", "property": "lattice thermal conductivity", "of": {"temperature_K": 300}, "method": {"name": "the phonons' Boltzmann equation with three-phonon, four-phonon and isotope scattering, and wave-like tunnelling between branches, on forces from r²SCAN", "program": "The DFT code, phono3py 4.13 and FourPhonon 1.3, with our own scripts for the force constants", "known_error": "In our test of r²SCAN near 300 K on 44 crystals that are bonded in three dimensions, it lay typically 13% above single crystals' measured values and 50% above polycrystals', and one in ten was off by a factor of 2."}, "notes": ["The conductivity is the ordered model's. Scattering by disorder is left out, so the disordered alloy's may be several times lower, above all where it mixes unlike masses.", "The conductivity is a mean over directions, for the perfect lattice as it is at 0 K, whether or not that survives to this temperature.", "The force constants were fitted to the forces in 128 randomly displaced supercells, with Born charges found by perturbation theory with r²SCAN.", "The strongest bonds set the cubic forces' share, which says little of a loosely held atom.", "The carriers' medians are weighted by the heat that each mode carries, and that of the free path needn't be the product of the other two. These medians follow whichever modes still carry the heat, so more scattering can raise them.", "Branches are counted from the lowest at each wavevector.", "The phonons' mesh has 3,757 wavevectors, and a listed mode's share of the heat is that of all its equivalent wavevectors together. The modes nearest Γ also stand for the longer waves that the mesh misses, so their shares, and those of the lowest frequencies, depend on the mesh.", "The grains' walls are taken to scatter every phonon.", "Wavevectors q are in the reciprocal axes of the conventional cell.", "The remaining notes are on the crystal's structure and ground state.", "The gap in r²SCAN is typically 20 to 30% too narrow, by our tests."], "structure": {"cell": {"a": 4.013, "c": 5.668}, "sites": [["Ga", "1a", 0, 0, 0], ["Al", "1c", 0.5, 0.5, 0.5], ["As", "2g", 0, 0.5, 0.2507]], "relaxed_in": "r²SCAN", "starting_structure": "an ordered model of a disordered alloy, made by putting other elements into a structure from the Materials Project or the Crystallography Open Database and relaxing it with the learned potential PET-OMat"}, "values": {"conductivity_W_per_m_K": 43, "conductivity_by_axis_W_per_m_K": {"a": 45, "b": 45, "c": 39}, "isotopically_pure_conductivity_W_per_m_K": 44, "conductivity_in_100_nm_grains_W_per_m_K": 15, "lattice_thermal_diffusivity_mm2_per_s": 26, "isochoric_heat_capacity_MJ_per_m3_K": 1.64, "heat_carriers": {"median_free_path_nm": 240, "median_speed_km_per_s": 2.7, "median_lifetime_ps": 77, "percent_of_heat_capacity_that_carries_half_the_heat": 1.8}, "frequency_below_which_heat_is_carried_cm-1": {"50%": 61, "90%": 119}, "percent_of_heat_by_frequency_cm-1": {"0 to 20": 6, "20 to 40": 23, "40 to 60": 20, "60 to 80": 21, "80 to 100": 14, "100 to 120": 7, "120 to 140": 4, "140 to 160": 1, "over 160": 5}, "percent_of_heat_by_branch": {"1": 31, "2": 28, "3": 24, "4": 8, "5": 6, "6": 2, "7 to 12": 1}, "modes_that_carry_the_most_heat": [{"branch": 3, "at": "q = (1/17, 0, 0)", "equivalent_wavevectors": 4, "frequency_cm-1": 28, "speed_km_per_s": 5.5, "lifetime_ps": 490, "percent_of_heat": 3.2}, {"branch": 3, "at": "q = (1/17, 0, 1/13)", "equivalent_wavevectors": 8, "frequency_cm-1": 39, "speed_km_per_s": 5.7, "lifetime_ps": 180, "percent_of_heat": 2.1}, {"branch": 1, "at": "q = (2/17, 1/17, 1/13)", "equivalent_wavevectors": 16, "frequency_cm-1": 35, "speed_km_per_s": 3.2, "lifetime_ps": 270, "percent_of_heat": 1.5}, {"branch": 3, "at": "q = (1/17, 1/17, 0)", "equivalent_wavevectors": 4, "frequency_cm-1": 35, "speed_km_per_s": 5.0, "lifetime_ps": 330, "percent_of_heat": 1.5}, {"branch": 3, "at": "q = (1/17, 1/17, 1/13)", "equivalent_wavevectors": 8, "frequency_cm-1": 45, "speed_km_per_s": 5.2, "lifetime_ps": 180, "percent_of_heat": 1.5}, {"branch": 1, "at": "q = (1/17, 0, 1/13)", "equivalent_wavevectors": 8, "frequency_cm-1": 18, "speed_km_per_s": 2.7, "lifetime_ps": 570, "percent_of_heat": 1.5}, {"branch": 1, "at": "q = (1/17, 1/17, 1/13)", "equivalent_wavevectors": 8, "frequency_cm-1": 22, "speed_km_per_s": 3.0, "lifetime_ps": 520, "percent_of_heat": 1.5}, {"branch": 1, "at": "q = (1/17, 0, 0)", "equivalent_wavevectors": 4, "frequency_cm-1": 13, "speed_km_per_s": 2.6, "lifetime_ps": 1000, "percent_of_heat": 1.5}], "heat_capacity_weighted_anharmonic_linewidth_percent_of_frequency": 0.33, "cubic_forces_at_classical_thermal_displacements_percent_of_harmonic": 15, "four_phonon_percent_of_heat_carrying_phonons_scattering": 10, "tunnelling_percent_of_conductivity": 0}, "measured": ["Measured on Al0.5Ga0.5As (alloy, F-43m): thermal conductivity 11 W/(m K) (alloy)."], "ground_state": {"method": "r²SCAN", "program": "dft", "energy_above_hull_meV_per_atom": 4, "magnetic_order": "none"}, "notes_on_the_results": {"notes": ["The conductivity would be 12% higher without four-phonon scattering, and 1% lower in the relaxation-time approximation.", "Our own correction for the longest sound waves, which phono3py's mesh samples poorly, gives 8% of the conductivity.", "A separate calculation of its harmonic spectrum, by frozen waves, found no imaginary mode at its own wavevectors."]}, "run_times": {"this_property": ["Drawing of randomly displaced supercells: 1 s on 4 vCPUs (AMD EPYC).", "r²SCAN single point, 116 runs: from 6 s (16 atoms, 2×2×2 k-mesh) to 39 s (28 atoms, 12 k-points) on 4 vCPUs, summing to 36 min.", "r²SCAN single point, 16 runs: from 7 s (32 atoms, 12 k-points) to 21 s (32 atoms, 3×3×3 k-mesh) on 16 vCPUs, summing to 3.2 min.", "r²SCAN DFPT permittivity and Born charges with their ground state (4 atoms, 150 k-points, 968-point k-mesh for the density and further k-points of its own for the field's response): 30 s on 4 vCPUs (AMD EPYC).", "phono3py and FourPhonon, phonon Boltzmann transport with three-phonon scattering and randomly sampled four-phonon processes, after a fit of force constants to given forces (4 atoms, 3,757 three-phonon q-points): 2.2 min on 16 vCPUs (Intel Xeon).", "Together these used 3.9 vCPU-hours."]}}